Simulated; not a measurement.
{"formula": "SrSn(SO4)2", "space_group": "P-3", "property": "Mössbauer parameters", "of": {"nucleus": "119Sn"}, "method": {"name": "r²SCAN", "program": "dft", "known_error": "In our tests its isomer shifts missed 27 measured ones by 0.12 mm/s on average, and its splittings were typically a quarter off, and too large for tin(II)."}, "notes": ["The parameters are for atoms at rest. Velocities are for the γ ray of 23.87 keV. The splitting has the sign of eQVzz, for the excited level's tabulated quadrupole moment Q of −132 mb (Stone, IAEA, INDC(NDS)-0833, 2021).", "The isomer shift is against CaSnO₃ or SnO₂, from the density at the nucleus by a straight line that is fitted to the measured shifts of 27 sites. How well it ranks similar crystals hasn't been tested.", "Spin–orbit coupling is left out, which can move the gradients at and beside Sn. In our tests it moved some heavy elements' by next to nothing, and Bi's in Bi₂Se₃ by over half.", "The remaining notes are on the crystal's structure and ground state.", "The gap in r²SCAN is typically 20 to 30% too narrow, by our tests."], "values": {"sites": {"Sn": {"isomer_shift_mm_per_s": 4.64, "quadrupole_splitting_mm_per_s": 0.32, "Vzz_1e21_V_per_m2": -3.89, "asymmetry": 0, "Vzz_axis": "along c"}}}, "structure": {"cell": {"a": 5.243, "c": 7.817}, "sites": [["Sr", "1a", 0, 0, 0], ["Sn", "1b", 0, 0, 0.5], ["S", "2d", "1/3", "2/3", 0.2033], ["O", "2d", "1/3", "2/3", 0.0151], ["O", "6g", 0.1398, 0.3615, 0.2661]], "relaxed_in": "r²SCAN", "starting_structure": "a calculated one from the Alexandria database"}, "ground_state": {"method": "r²SCAN", "program": "dft", "energy_above_hull_meV_per_atom": 105, "magnetic_order": "none"}, "notes_on_the_results": {"notes": ["By Löwdin's projections, Sn's valence shell holds 1.91 s and 0.92 p electrons, of which the p orbital along the axis of Vzz holds 0.35 electrons, and the two across it 0.29 each on average. These counts move charge from anions to cations, so they compare only between sites with like neighbours, and to about 0.03 electron. In our tests an imbalance of under 0.2 electron followed the gradient poorly. In a few test crystals an s electron was worth about +3.6 mm/s of shift, and a p electron −0.4."]}, "run_times": {"this_property": ["r²SCAN single point with electric field gradients (12 atoms, 192 k-points): 11 s on 4 vCPUs (AMD EPYC).", "r²SCAN single point (12 atoms, 192 k-points): 15 s on 4 vCPUs (AMD EPYC).", "Together these used 1.7 vCPU-minutes."]}}